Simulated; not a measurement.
{"material": "amorphous SiO₂/largely crystalline HfO₂ with an oxide layer of Bi", "family": "dipole layers between amorphous silica and largely crystalline hafnia", "design": {"dopant": "Bi", "codopant": null, "share": 50}, "added_cations_1e14_per_cm2": {"Bi": 7.26}, "method": "Learned potentials made this structure. NEP89 quenched the two films, and PET-MAD relaxed them, and then, with every mass set to 25 u, melted the middle of the stack at 5000 K, held it at 3200 K for 4.5 ps, cooled it to 1400 K in 9 ps and then to 100 K, and relaxed it. r²SCAN at 500 eV (PAW, Γ point, dipole correction) then relaxed it for up to 12 steps, towards 0.12 eV/Å. Atoms tagged 0 stayed where the potentials put them, and those tagged 2 moved as one body. The undoped stacks' and crystalline oxides' values were calculated beforehand in the DFT code, with the same PAW files. A threshold shift is the vacuum step of a blank, which is the same stack with a layer of HfO₂, less this stack's.", "check_against_measurements": "This method missed its check: for six elements, differences between mean shifts were 0.32 V off, where 0.25 was allowed and predicting no change gives 0.44. That supports a large change's direction, and not its size. The other quantities are unchecked. No measured shift was compared for Bi.", "limits": "There is no silicon channel, gate metal or fixed charge, and the layer was put at the interface by hand. The potentials have no explicit long-range electrostatics. PET-MAD's energies favour large dipoles more than r²SCAN's do, so it probably exaggerates differences between layers. The slab's free faces can set its gap. The melt's height is fixed by an assumed volume for each oxide, which the added thickness mostly repeats.", "note": "This is one small glass. Its step scatters from glass to glass by 0.6 to 1.2 V, depending on the layer, so only the mean of many is a prediction. A state's shares are as the DFT code divides it among the atoms, and another division would give other shares.", "zero_of_the_shifts": "The blank only adds HfO₂ to HfO₂, which should shift nothing, yet its vacuum step lies 0.26 ± 0.05 V from that of the stack with no layer, for an unknown cause. So the zero of these shifts is unsure by about that much, and those from the blank were mostly more negative than the measured ones.", "threshold_shift_of_all_cells_V": {"mean": -0.673, "standard_error": 0.064, "cells": 128, "mean_from_the_stack_with_no_layer": -0.408}, "r2SCAN": {"vacuum_step_hafnia_less_silica_eV": -0.259, "slab_gap_eV": 3.472, "highest_filled_state_shares": {"O": 0.76, "Si": 0.0, "Hf": 0.02, "Bi": 0.21}, "lowest_empty_state_shares": {"O": 0.43, "Si": 0.01, "Hf": 0.05, "Bi": 0.5}, "threshold_shift_V": -1.326, "largest_force_left_eV_per_angstrom": 0.087, "dopants": {"Bi": {"effective_coordination_number": 3.66, "oxygen_bond_angstrom": 2.184, "share_of_its_oxygens_on_Si": 0.27, "share_of_its_oxygens_on_Hf": 0.68}}, "Si_O_Si_bridges": 44, "oxygens_on_one_Si": 8, "O_O_bonds": 0}, "structure_from_the_learned_potentials": {"cell_angstrom": [10.5, 10.5, 30.0], "elements": "O O Si O O O O Si O O O Si O O O Si O Si Si O O O O O O O Si O Si Si O O O Si O O Si O Si O Si O O O O Si O O Si O Si O O O O Si O O Si O O Si Si O O Si Si O Si Si O O O Hf O Hf O Hf Hf Hf Hf Hf O O O O O Hf O O O O O O O Hf O Hf O Hf O Hf O O Hf O Hf O Hf O O O Hf O O O O Hf O O O O O Hf O Hf Hf O O O Hf O Hf O O O O Hf O Hf O O O O O O O O Bi O Bi Bi Bi Bi Bi Bi O O O Bi O O O O", "tags": "01110110011110011111010011011001010100000110011000001100011110110000110111122212122222121112121122212221112212111122212212121121121111112222212111111111111111111111", "positions_angstrom": [[8.967, 6.445, 8.409], [10.184, 10.442, 13.295], [1.305, 3.347, 12.072], [5.085, 6.71, 10.01], [9.405, 0.626, 8.295], [6.242, 7.224, 12.452], [9.214, 4.719, 10.446], [9.169, 3.607, 6.54], [5.308, 5.463, 5.581], [4.825, 2.824, 13.538], [8.856, 7.861, 12.86], [7.817, 6.946, 12.093], [3.841, 7.91, 11.95], [7.286, 8.563, 8.173], [1.901, 3.538, 7.822], [0.802, 0.266, 12.203], [8.391, 0.308, 10.707], [2.009, 4.34, 9.207], [9.609, 10.405, 9.728], [2.966, 9.486, 9.985], [4.008, 9.13, 7.662], [3.574, 4.759, 9.388], [6.119, 5.39, 8.014], [0.86, 5.498, 9.082], [4.482, 0.167, 11.74], [10.486, 4.119, 12.622], [3.455, 10.267, 8.657], [8.45, 2.708, 12.038], [3.363, 9.407, 11.559], [6.698, 5.622, 6.462], [3.082, 10.198, 5.5], [0.415, 0.257, 10.612], [2.336, 0.606, 7.833], [8.255, 7.352, 16.891], [7.866, 4.524, 6.115], [1.278, 1.795, 12.506], [9.377, 0.523, 6.668], [7.292, 7.122, 6.106], [1.704, 3.716, 6.219], [3.676, 7.601, 5.366], [1.979, 0.696, 6.238], [2.068, 9.779, 12.419], [7.129, 0.611, 13.001], [3.804, 6.419, 7.546], [4.608, 0.813, 9.18], [4.085, 3.713, 12.424], [6.361, 1.846, 10.809], [8.884, 2.026, 6.216], [8.414, 7.812, 9.083], [9.402, 3.874, 8.125], [4.685, 5.792, 8.737], [0.396, 0.261, 6.091], [1.491, 3.462, 10.469], [2.544, 4.013, 12.863], [2.661, 4.949, 5.656], [9.754, 5.168, 9.03], [0.123, 4.007, 5.858], [8.051, 5.366, 12.546], [7.642, 1.357, 11.663], [4.657, 5.213, 12.147], [7.846, 7.276, 10.501], [7.172, 8.71, 6.539], [9.011, 4.222, 11.943], [4.008, 2.72, 11.101], [8.358, 9.813, 6.17], [4.127, 9.036, 6.045], [3.829, 6.07, 5.963], [2.122, 2.226, 5.663], [4.933, 6.734, 11.63], [4.837, 1.407, 10.66], [5.762, 9.239, 5.873], [9.63, 8.824, 9.393], [2.105, 4.722, 18.932], [7.23, 8.609, 19.297], [3.913, 4.553, 20.882], [3.873, 9.506, 23.099], [0.371, 5.625, 24.579], [2.12, 1.67, 24.202], [3.908, 8.534, 19.29], [7.368, 4.262, 23.109], [5.613, 5.97, 20.476], [2.121, 6.922, 24.207], [9.111, 5.672, 22.627], [7.373, 8.07, 24.634], [9.109, 0.422, 22.616], [0.371, 8.068, 24.63], [3.751, 3.578, 17.153], [0.37, 4.259, 23.104], [5.6, 2.152, 19.007], [2.197, 2.154, 18.981], [4.192, 6.19, 16.3], [5.624, 8.392, 22.818], [7.321, 9.795, 21.008], [2.12, 5.671, 22.624], [2.281, 7.349, 18.874], [3.911, 3.278, 19.281], [7.368, 2.817, 24.632], [7.37, 9.508, 23.099], [9.117, 3.146, 22.815], [9.089, 5.931, 20.49], [9.12, 8.392, 22.815], [0.369, 9.507, 23.101], [7.365, 0.375, 24.573], [0.249, 7.086, 20.428], [5.62, 0.743, 20.558], [0.436, 9.803, 20.825], [9.116, 1.671, 24.201], [5.619, 3.145, 22.818], [2.134, 0.746, 20.533], [5.622, 5.674, 22.626], [5.721, 4.684, 18.818], [9.096, 0.835, 15.829], [0.333, 3.257, 19.181], [7.169, 8.627, 17.057], [3.872, 0.372, 24.572], [2.122, 3.142, 22.812], [0.371, 2.815, 24.625], [9.136, 0.669, 20.509], [5.618, 0.422, 22.614], [3.871, 8.067, 24.63], [7.401, 7.096, 20.701], [2.121, 8.392, 22.815], [8.742, 7.2, 18.48], [5.622, 6.921, 24.212], [3.839, 9.776, 20.968], [5.374, 0.895, 13.94], [5.618, 1.668, 24.202], [3.877, 1.832, 20.812], [3.865, 7.065, 20.808], [0.362, 0.375, 24.572], [7.438, 3.313, 19.308], [9.474, 7.87, 15.953], [2.085, 6.035, 20.495], [9.137, 2.032, 18.925], [0.427, 4.574, 20.941], [0.374, 1.833, 20.708], [7.367, 5.625, 24.589], [9.119, 6.922, 24.211], [3.867, 2.814, 24.632], [3.871, 4.259, 23.106], [2.118, 0.42, 22.619], [2.377, 10.072, 18.848], [3.87, 5.624, 24.581], [8.882, 9.857, 19.001], [5.616, 9.926, 19.043], [1.49, 0.486, 16.045], [7.394, 6.112, 16.334], [7.305, 4.573, 20.958], [3.261, 0.574, 17.072], [7.403, 1.819, 20.739], [8.76, 9.316, 14.401], [5.147, 8.104, 15.74], [7.494, 0.974, 17.186], [0.256, 2.047, 15.437], [5.896, 4.532, 16.468], [0.384, 8.633, 18.867], [5.979, 1.203, 15.713], [0.564, 3.299, 17.117], [5.564, 7.373, 18.968], [2.351, 5.107, 16.806], [3.885, 8.96, 17.134], [7.436, 3.151, 17.243], [9.141, 4.549, 19.081], [4.413, 9.79, 14.441]]}, "structure_after_r2SCAN": {"cell_angstrom": [10.5, 10.5, 30.0], "elements": "O O Si O O O O Si O O O Si O O O Si O Si Si O O O O O O O Si O Si Si O O O Si O O Si O Si O Si O O O O Si O O Si O Si O O O O Si O O Si O O Si Si O O Si Si O Si Si O O O Hf O Hf O Hf Hf Hf Hf Hf O O O O O Hf O O O O O O O Hf O Hf O Hf O Hf O O Hf O Hf O Hf O O O Hf O O O O Hf O O O O O Hf O Hf Hf O O O Hf O Hf O O O O Hf O Hf O O O O O O O O Bi O Bi Bi Bi Bi Bi Bi O O O Bi O O O O", "tags": "01110110011110011111010011011001010100000110011000001100011110110000110111122212122222121112121122212221112212111122212212121121121111112222212111111111111111111111", "positions_angstrom": [[8.967, 6.445, 8.409], [10.191, 10.459, 13.249], [1.296, 3.363, 12.053], [5.079, 6.756, 9.976], [9.405, 0.626, 8.295], [6.226, 7.253, 12.433], [9.192, 4.738, 10.439], [9.169, 3.607, 6.54], [5.308, 5.463, 5.581], [4.822, 2.982, 13.544], [8.753, 7.975, 12.976], [7.814, 7.022, 12.135], [3.847, 7.957, 11.946], [7.286, 8.563, 8.173], [1.901, 3.538, 7.822], [0.818, 0.296, 12.19], [8.406, 0.343, 10.711], [2.007, 4.34, 9.205], [9.617, 10.415, 9.733], [2.95, 9.493, 9.977], [4.008, 9.13, 7.662], [3.571, 4.766, 9.386], [6.119, 5.39, 8.014], [0.86, 5.498, 9.082], [4.478, 0.186, 11.735], [10.483, 4.141, 12.599], [3.455, 10.267, 8.657], [8.413, 2.764, 12.03], [3.362, 9.446, 11.546], [6.698, 5.622, 6.462], [3.082, 10.198, 5.5], [0.433, 0.28, 10.595], [2.336, 0.606, 7.833], [8.36, 7.677, 16.973], [7.866, 4.524, 6.115], [1.301, 1.82, 12.498], [9.377, 0.523, 6.668], [7.292, 7.122, 6.106], [1.704, 3.716, 6.219], [3.676, 7.601, 5.366], [1.979, 0.696, 6.238], [2.073, 9.8, 12.418], [7.118, 0.659, 12.994], [3.804, 6.419, 7.546], [4.608, 0.813, 9.18], [4.069, 3.777, 12.379], [6.362, 1.861, 10.785], [8.884, 2.026, 6.216], [8.414, 7.812, 9.083], [9.402, 3.874, 8.125], [4.685, 5.792, 8.737], [0.396, 0.261, 6.091], [1.48, 3.448, 10.447], [2.529, 4.071, 12.807], [2.661, 4.949, 5.656], [9.754, 5.168, 9.03], [0.123, 4.007, 5.858], [8.096, 5.444, 12.565], [7.64, 1.392, 11.654], [4.638, 5.262, 12.073], [7.888, 7.321, 10.534], [7.172, 8.71, 6.539], [9.002, 4.266, 11.945], [4.017, 2.736, 11.094], [8.358, 9.813, 6.17], [4.127, 9.036, 6.045], [3.829, 6.07, 5.963], [2.122, 2.226, 5.663], [4.928, 6.785, 11.599], [4.839, 1.412, 10.661], [5.762, 9.239, 5.873], [9.629, 8.834, 9.383], [2.221, 5.098, 19.004], [7.363, 8.991, 19.375], [4.044, 4.95, 20.939], [4.012, 9.919, 23.176], [0.511, 6.038, 24.656], [2.259, 2.082, 24.28], [4.05, 8.903, 19.4], [7.508, 4.675, 23.186], [5.749, 6.351, 20.553], [2.261, 7.334, 24.284], [9.25, 6.085, 22.704], [7.512, 8.482, 24.711], [9.248, 0.834, 22.693], [0.51, 8.48, 24.707], [3.864, 3.952, 17.224], [0.51, 4.672, 23.182], [5.73, 2.522, 19.074], [2.323, 2.534, 19.066], [4.329, 6.535, 16.437], [5.763, 8.804, 22.895], [7.461, 10.193, 21.074], [2.259, 6.084, 22.701], [2.424, 7.714, 18.964], [4.042, 3.65, 19.356], [7.508, 3.23, 24.709], [7.51, 9.921, 23.176], [9.257, 3.558, 22.892], [9.221, 6.316, 20.57], [9.259, 8.804, 22.892], [0.509, 9.92, 23.178], [7.504, 0.788, 24.65], [0.378, 7.481, 20.499], [5.754, 1.128, 20.63], [0.584, 10.195, 20.882], [9.256, 2.084, 24.278], [5.758, 3.558, 22.895], [2.275, 1.142, 20.613], [5.761, 6.086, 22.703], [5.856, 5.048, 18.875], [9.196, 1.233, 15.773], [0.464, 3.63, 19.268], [7.29, 8.968, 17.112], [4.012, 0.785, 24.649], [2.262, 3.555, 22.89], [0.51, 3.228, 24.702], [9.269, 1.053, 20.581], [5.757, 0.835, 22.691], [4.011, 8.479, 24.707], [7.541, 7.491, 20.78], [2.26, 8.805, 22.892], [8.864, 7.555, 18.547], [5.762, 7.334, 24.289], [3.981, 10.182, 21.052], [5.447, 1.128, 14.024], [5.758, 2.08, 24.279], [4.014, 2.234, 20.889], [4.004, 7.46, 20.911], [0.502, 0.787, 24.649], [7.57, 3.691, 19.384], [9.566, 8.146, 15.99], [2.22, 6.417, 20.58], [9.275, 2.398, 18.988], [0.571, 4.971, 21.015], [0.5, 2.225, 20.794], [7.507, 6.038, 24.666], [9.259, 7.335, 24.288], [4.007, 3.227, 24.709], [4.01, 4.671, 23.183], [2.257, 0.832, 22.696], [2.544, 10.45, 18.931], [4.01, 6.037, 24.658], [9.029, 10.216, 19.073], [5.748, 10.296, 19.121], [1.508, 0.756, 16.259], [7.466, 6.452, 16.44], [7.434, 4.966, 21.025], [3.375, 0.85, 17.102], [7.542, 2.215, 20.813], [8.778, 9.505, 14.451], [5.258, 8.413, 15.86], [7.674, 1.354, 17.214], [0.423, 2.375, 15.541], [6.008, 4.85, 16.539], [0.529, 9.021, 18.942], [6.191, 1.555, 15.701], [0.681, 3.669, 17.188], [5.699, 7.741, 19.05], [2.465, 5.487, 16.898], [4.002, 9.26, 17.247], [7.574, 3.515, 17.309], [9.274, 4.921, 19.167], [4.372, 10.169, 14.671]]}, "run_times": ["melt and quench of 2 cells with the learned potential PET-MAD, 64 runs (164 atoms): 2,056 to 6,137 s each on 4 vCPUs (AMD EPYC, Intel Xeon).", "r²SCAN relaxation, 128 runs (164 atoms): 102 to 1,683 s each on 16 vCPUs (AMD EPYC, Intel Xeon).", "HSE06 single point, 4 runs (164 atoms): 392 to 1,036 s each on 16 vCPUs (AMD EPYC, Intel Xeon)."]}